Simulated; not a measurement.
{"formula": "Fr2TlF3", "space_group": "Cmcm", "property": "lattice thermal conductivity", "of": {"temperature_K": 300}, "method": {"name": "the phonons' Boltzmann equation with three-phonon, four-phonon and isotope scattering, and wave-like tunnelling between branches, on forces from r²SCAN", "program": "The DFT code, phono3py 4.13 and FourPhonon 1.3, with our own scripts for the force constants", "known_error": "In our tests near 300 K, some in PBEsol, crystals that were too anharmonic for this method or had imaginary modes came out at 0.3 to 4 times the measured value."}, "notes": ["The crystal is taken as perfectly ordered, and any mixing of its elements on one kind of site, as in a solid solution, would usually lower the conductivity, and greatly if their masses differ widely.", "An element's sites are numbered in the order in which the structure lists them.", "Fr is taken as one isotope, and the defects that radioactive decay leaves in a real crystal, which lower its conductivity, are left out.", "Wavevectors q are in the reciprocal axes of the conventional cell.", "The vibrations are calculated without spin–orbit coupling, which can shift them with such heavy atoms.", "The remaining notes are on the crystal's structure and ground state.", "Nearly all the compounds of Fr from which the hull is built are copies of like elements' compounds, so a missing competing phase is likelier than usual.", "Without spin–orbit coupling, the gap in r²SCAN of a halide of Tl or Pb is typically about 10% too narrow.", "With spin–orbit coupling a gap in r²SCAN is usually too narrow, so it needn't be nearer the real one than the gap without."], "caution": "Some of these results are doubtful; see the notes after them.", "structure": {"cell": {"a": 16.421, "b": 6.239, "c": 6.284}, "sites": [["Fr", "8g", 0.155, 0.2274, 0.25], ["Tl", "4c", 0, 0.7106, 0.25], ["F", "4a", 0, 0, 0], ["F", "8g", 0.1613, 0.7377, 0.25]], "relaxed_in": "r²SCAN", "starting_structure": "a guess, made by putting other elements into another crystal's structure, with its cell estimated from like compounds, by learned potentials and a fit to DFT's volumes"}, "values": {"conductivity_W_per_m_K": null}, "ground_state": {"method": "r²SCAN", "program": "dft", "energy_above_hull_meV_per_atom": 0, "magnetic_order": "none"}, "notes_on_the_results": {"notes": ["The conductivity isn't settled, since in displacements as large as thermal motion's at 300 K the cubic forces are 42.3% of the harmonic ones, and we trust force constants of the lattice at rest only up to 30%. The fitted force constants give no imaginary phonon.", "Its phonons' widths are on average 24.2% of their frequencies, counting none as over 100%, where we trust this perturbation theory only up to 8%. Without four-phonon scattering, whose calculated rates are unsure once they are so high, the mean width would be 13.0%. The solution itself came to 0.50 W/(m K), as a mean over directions. That and the figures below may be far off, and count as no values. In our tests, crystals that were too anharmonic mostly came out at 0.4 to 0.9 times their measured conductivities, but CuI at 4 times. The force constants were fitted to the forces in 118 randomly displaced supercells, with Born charges found by perturbation theory with r²SCAN.", "By direction, the solution came to 0.52 W/(m K) along a, 0.48 along b and 0.49 along c.", "The heat capacity is 1.50 MJ/(m³ K). In displacements as large as classical thermal motion's, the cubic forces are 42% of the harmonic ones. The strongest bonds set that figure, which says little of a loosely held atom. Over all the modes, most of which carry little heat, the phonons' widths are on average 24.2% of their frequencies, and would be 13.0% without four-phonon scattering. Four-phonon collisions make 25% of the scattering of those that carry the heat.", "Half of the heat is carried by phonons below 19 cm⁻¹, and nine tenths below 168, in a spectrum that reaches 353. Half is carried by free paths of over 7.5 nm, in modes that hold 0.90% of the heat capacity. Half is carried by phonons that are faster than 1.1 km/s, and half by those that live longer than 6.7 ps. These medians follow whichever modes still carry the heat, so more scattering can raise them.", "By frequency, in steps of 50 cm⁻¹ from zero, the shares of the heat are 79, 5, 4, 5, 1 and 3%, with 3% above 300. By branch, counted from the lowest at each wavevector, the first 6 carry 30, 20, 18, 1, 1 and 2%, and the other 30 together 29%.", "These are the 8 modes with the largest shares of the heat on this mesh of 726 wavevectors, each with its number of equivalent wavevectors, its frequency, speed and lifetime, and their joint share: branch 3 at q = (0, 1/11, 1/11), ×4, 14 cm⁻¹, 2.0 km/s, 21 ps, 2.9%; branch 3 at q = (1/3, 1/11, 1/11), ×8, 21 cm⁻¹, 2.0 km/s, 8.2 ps, 2.5%; branch 2 at q = (0, 0, 1/11), ×2, 5 cm⁻¹, 1.1 km/s, 100 ps, 2.3%; branch 1 at q = (0, 1/11, 1/11), ×4, 8 cm⁻¹, 1.1 km/s, 48 ps, 2.1%; branch 1 at q = (0, 0, 1/11), ×2, 5 cm⁻¹, 1.0 km/s, 100 ps, 2.0%; branch 1 at q = (1/3, 0, 0), ×2, 7 cm⁻¹, 1.0 km/s, 66 ps, 2.0%; branch 1 at q = (0, 1/11, 0), ×2, 5 cm⁻¹, 1.0 km/s, 100 ps, 2.0%; branch 1 at q = (1/3, 0, 1/11), ×4, 9 cm⁻¹, 1.1 km/s, 38 ps, 1.9%. The modes nearest Γ also stand for the longer waves that the mesh misses, so their shares, and those of the lowest frequencies, depend on the mesh. The four-phonon rates are sampled at random, so the lifetime and share of a mode that is scattered mostly that way can be far off.", "It would be 25% higher without four-phonon scattering, the same with one isotope of each element, and the same by relaxation times. Tunnelling between modes gives 42% of it, or 0.21 W/(m K), which is left out of the shares of the heat above. Our own correction for the longest sound waves, which phono3py's mesh samples poorly, gives 7% of the conductivity. In grains of 100 nm, whose walls scatter every phonon, it is 0.45 W/(m K), or 90% as much. That includes 0.21 W/(m K) of tunnelling, which was calculated again with the walls' scattering added to the modes' widths. Of the heat in those grains, tunnelling aside, half is carried below 22 cm⁻¹ and nine tenths below 183, and the lowest three branches carry 61%. With tunnelling, the conductivity within such a grain is 0.48 W/(m K) along a, 0.43 along b and 0.45 along c. Tunnelling isn't calculated again for the mean values without four-phonon scattering and with one isotope of each element, but is held at 0.21 W/(m K).", "By the fitted force constants, the lowest optical mode at Γ is 27 cm⁻¹, moving the atoms mostly along c, with 60% of its kinetic energy on Tl, 20% on F (17% on F1) and 20% on Fr; and the lowest mode of the waves that double the cell, at the zone-boundary point q = (1, 0, 0), is 17 cm⁻¹, moving the atoms mostly along c, with 49% of its kinetic energy on Tl and 44% on Fr. Under 40 cm⁻¹ the fit can be off by tens of cm⁻¹, and can hide a weak instability. A mode can be low because its atoms are heavy, so these shares needn't show which atom is held most loosely.", "At 300 K its phonons are strongly damped. Heat then also shifts their frequencies, which is left out, and can change the value by a third or more.", "A separate calculation of its harmonic spectrum, by frozen waves, found no imaginary mode at its own wavevectors.", "The remaining notes are on the crystal's structure and ground state.", "The crystal's relaxation began in space group Cmc2_1 with 12 atoms in the primitive cell, and ended within 0.03 Å of the higher symmetry of space group Cmcm."]}, "run_times": {"this_property": ["Drawing of randomly displaced supercells: 1 s on 4 vCPUs (Intel Xeon).", "r²SCAN single point, 54 runs: from 12 s (36 atoms, 2×2×2 k-mesh) to 38 s (60 atoms, 4 k-points) on 16 vCPUs (AMD EPYC), summing to 20 min.", "r²SCAN single point, 68 runs: from 22 s (36 atoms, 2 k-points) to 1.9 min (60 atoms, 2 k-points) on 4 vCPUs (AMD EPYC), summing to 68 min.", "r²SCAN DFPT permittivity and Born charges with their ground state (12 atoms, 36 k-points, 192-point k-mesh for the field's response in a reduced basis): 3.6 min on 16 vCPUs (AMD EPYC).", "phono3py and FourPhonon, phonon Boltzmann transport with three-phonon scattering and randomly sampled four-phonon processes, after a fit of force constants to given forces (12 atoms, 726 three-phonon q-points): 3.8 min on 16 vCPUs (AMD EPYC).", "Together these used 12 vCPU-hours."]}}